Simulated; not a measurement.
{"formula": "Fe6RhIr3", "space_group": "P2_1/m", "property": "electric field gradients and quadrupole couplings", "method": {"name": "r²SCAN", "program": "dft", "known_error": "In our tests on 74 crystals, none a known magnet or with a U, 83 quadrupole couplings lay typically 10% from the measured ones, but small ones can be far off, and in four salts with nearly degenerate d orbitals Fe's Mössbauer splittings were mostly 1.6 to 3 times too large."}, "notes": ["Spin–orbit coupling is left out, which can move the gradients at and beside Ir. In our tests it moved some heavy elements' by next to nothing, and Bi's in Bi₂Se₃ by over half.", "The gradients are those of the magnetic state, whose order, uneven filling of the orbitals or slight distortion can give a site a gradient or an asymmetry that the structure's symmetry forbids. An NQR line leaves out the hyperfine field of that order, which would split it.", "The remaining notes are on the crystal's structure and ground state.", "r²SCAN puts the magnetic metals Cr, Fe and Co too low in energy beside many of their compounds, so one that has been made can seem unstable, most of all where that element is among its competing phases.", "The magnetic orders were compared without spin–orbit coupling, which is strong on Rh and Ir, and can change which is lowest.", "r²SCAN can give a metal moments that are too large, or that the real one lacks, and can choose the wrong order."], "caution": "Some of these results are doubtful; see the notes after them.", "structure": {"cell": {"a": 7.295, "b": 4.214, "c": 9.887, "beta": 119.49}, "sites": [["Fe", "2e", 0.0473, 0.25, 0.2035], ["Fe", "2e", 0.0486, 0.25, 0.6985], ["Fe", "2e", 0.2454, 0.25, 0.994], ["Fe", "2e", 0.4431, 0.25, 0.799], ["Fe", "2e", 0.6571, 0.25, 0.6013], ["Fe", "2e", 0.8552, 0.25, 0.4008], ["Rh", "2e", 0.6498, 0.25, 0.1006], ["Ir", "2e", 0.2496, 0.25, 0.5013], ["Ir", "2e", 0.4493, 0.25, 0.2983], ["Ir", "2e", 0.8499, 0.25, 0.9008]], "relaxed_in": "r²SCAN", "starting_structure": "a calculated one from the Alexandria database"}, "values": {"sites": null}, "ground_state": {"method": "r²SCAN", "program": "dft", "energy_above_hull_meV_per_atom": 17, "magnetic_order": "ferromagnetic"}, "notes_on_the_results": {"notes": ["The gradients are for atoms at rest. Vzz is the tensor's principal value of largest size, in 10²¹ V/m², and η its asymmetry. C_Q is the size of eQVzz/h, for ¹⁹¹Ir, which has spin 3/2 and Q = +816 mb (Stone, IAEA, INDC(NDS)-0833, 2021). A site's number counts its element's sites in the structure's order. None is given as a value, since a gradient at Ir didn't settle.", "At Ir1, Vzz = +1.87 along a and η = 0.73, so ¹⁹¹Ir has C_Q = 36.9 MHz and its NQR line at 20.0 MHz. A coarser mesh of k-points changes it by 11%.", "At Ir2, Vzz = +1.16 at 61° to its shortest bond (to Fe) and η = 0.04, so ¹⁹¹Ir has C_Q = 22.9 MHz and its NQR line at 11.4 MHz. A coarser mesh of k-points changes it by 18%.", "The gradient at Ir3 didn't settle, since its Vzz of about −0.77 changes by 0.24 on a coarser mesh of k-points.", "By Löwdin's projections, Ir1's d orbitals hold 8.16 electrons, and dxy + dx²−y² − (dxz + dyz)/2 − dz² is 0.00, with z along the axis of Vzz; Ir2's d orbitals hold 8.16 electrons, and dxy + dx²−y² − (dxz + dyz)/2 − dz² is −0.01, with z along the axis of Vzz. These counts move charge from anions to cations, so they compare only between sites with like neighbours, and to about 0.03 electron. A positive imbalance makes Vzz more positive, but uneven p orbitals, which aren't counted, often outweigh it.", "Vzz at other sites: Fe1 +0.84, Fe2 −0.08, Fe3 −0.57, Fe4 −0.69, Fe5 +0.54, Fe6 +0.78, Rh −0.25 (with η = 0.93, so of unsure sign). Vzz at Fe2 and Rh is unsure, since it changes much with the k-points.", "At another element's site that isn't called unsure, a coarser mesh of k-points may change the gradient by up to a quarter, or by 0.04 × 10²¹ V/m² where it is small."]}, "run_times": {"this_property": ["r²SCAN single point with electric field gradients (20 atoms, 720 k-points, spin-polarised, 800 eV cutoff): 13 min on 32 vCPUs (Intel Xeon).", "r²SCAN single point with electric field gradients (20 atoms, 320 k-points, spin-polarised, 800 eV cutoff): 8.0 min on 16 vCPUs (Intel Xeon).", "r²SCAN single point (20 atoms, 320 k-points, spin-polarised): 4.8 min on 16 vCPUs (Intel Xeon).", "Together these used 10 vCPU-hours."]}}